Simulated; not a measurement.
{"formula": "CaHfSi2O7", "space_group": "C2", "property": "piezoelectric response", "method": {"name": "r²SCAN, from the Berry phases and stresses of strained cells, the Born charges and the vibrations at Γ, at 0 K", "program": "dft", "known_error": "In our tests of r²SCAN on three crystals like wurtzite, d₃₃ was 2 to 20% from the measured one, and a soft crystal's coefficients, or those whose electrons' and atoms' parts largely cancel, can be much further off."}, "notes": ["The coefficients are the independent ones of one domain, in Voigt's notation, with x along a and y in the plane of a and b. e is for a held strain, and d for a free crystal. Both change sign in the inverted crystal.", "The values leave out spin–orbit coupling.", "The remaining notes are on the crystal's structure and ground state.", "The gap in r²SCAN is typically 20 to 30% too narrow, by our tests."], "structure": {"cell": {"a": 6.847, "b": 8.626, "c": 4.679, "beta": 101.55}, "sites": [["Ca", "2a", 0, 0, 0], ["Hf", "2a", 0, 0.6081, 0], ["Si", "4c", 0.2127, 0.2841, 0.4188], ["O", "2b", 0, 0.2288, 0.5], ["O", "4c", 0.1249, 0.7915, 0.2793], ["O", "4c", 0.1874, 0.4464, 0.2377], ["O", "4c", 0.2336, 0.6452, 0.7883]], "relaxed_in": "r²SCAN", "starting_structure": "a calculated one from the Open Quantum Materials Database"}, "values": {"largest_longitudinal_e_C_per_m2": 0.91, "largest_longitudinal_d_pC_per_N": 6.4, "largest_shear_d_pC_per_N": 14.6, "size_of_hydrostatic_d_pC_per_N": 1.0, "largest_longitudinal_g_mV_m_per_N": 59.5, "largest_thickness_coupling_k2_percent": 3.7, "largest_shear_thickness_coupling_k2_percent": 11.7, "largest_clamped_film_e31f_C_per_m2": 1.47, "largest_harvesting_figure_GPa": 16.0, "e_C_per_m2": {"e14": 0.75, "e16": 0.46, "e21": 0.06, "e22": -0.15, "e23": -0.25, "e25": 0.08, "e34": -0.94, "e36": -0.11}, "d_pC_per_N": {"d14": 8.1, "d16": 4.4, "d21": 1.1, "d22": -0.7, "d23": -1.4, "d25": 1.6, "d34": -12.9, "d36": 3.3}, "elastic_constants_GPa": {"C11": 280, "C12": 91.7, "C13": 111, "C22": 215, "C23": 128, "C33": 235, "C44": 79.1, "C55": 100, "C66": 60.1, "C15": -18.3, "C25": 43.9, "C35": 23.6, "C46": 24.0}}, "ground_state": {"method": "r²SCAN", "program": "dft", "energy_above_hull_meV_per_atom": 1, "magnetic_order": "none"}, "notes_on_the_results": {"notes": ["The longitudinal e is largest in size along (x, y, z) = (−0.17, 0.60, 0.78), at −0.91 C/m². Of that, −0.06 comes from the electrons with the atoms held, and −0.85 from the atoms' shifts, to which the vibration at 74 cm⁻¹ (80% Ca, by kinetic energy) gives −0.70.", "A plate's most nearly longitudinal thickness vibration has a coupling k² of up to 3.7%, with the plate's normal along (x, y, z) = (−0.22, 0.62, 0.75). Along it, the static permittivity with the cell held is 11.4, and the stiffness against stretching is 226 GPa. A shear thickness vibration's k² is up to 11.7%, with the normal along (x, y, z) = (−0.24, 0.00, 0.97). Its motion is along (x, y, z) = (0.00, 1.00, 0.00), with an e of 1.01 C/m² in size and a stiffness at zero field of 66.8 GPa. The static permittivity along that normal is 13.0.", "In a film that its substrate holds in the plane, the transverse coefficient e₃₁,f, which is the charge on its faces for a stretch in the plane, is up to 1.47 C/m² in size, with the film's normal along (x, y, z) = (−0.60, 0.36, 0.71). With that normal, e₃₁,f is +1.47 C/m² for a stretch along (x, y, z) = (−0.32, 0.71, −0.63), against −0.19 for one across that. Of the +1.47, +0.02 comes from the electrons with the atoms held, and +1.45 from the atoms' shifts, to which the vibration at 74 cm⁻¹ (80% Ca, by kinetic energy) gives +1.50. The harvesting figure e₃₁,f²/ε is up to 16.0 GPa, with the normal along (x, y, z) = (−0.51, 0.44, 0.74), where e₃₁,f is 1.45 C/m² in size and the film's relative permittivity is 14.8.", "In size, the largest longitudinal d is 6.4 pC/N, along (x, y, z) = (−0.23, 0.59, 0.77). The largest voltage coefficient g of a plate with electrodes on its faces, which is d over the free crystal's permittivity, both along its normal, is 59.5 mV m/N, along (x, y, z) = (−0.10, 0.66, 0.75). The largest shear coefficient of any cut is 14.6 pC/N in size, with the field along (x, y, z) = (−0.29, 0.00, 0.96), and the shear in a plane that contains the field. The hydrostatic coefficient, which is the polarisation that an equal pressure on all sides gives, is 1.0 pC/N in size. For a field along the polar axis, in whichever sense gives the larger result, the least of the three principal strain coefficients is −1.3 pC/N."]}, "run_times": {"this_property": ["r²SCAN DFPT Γ-point phonons, permittivity and Born charges with their ground state (11 atoms, 75 k-points, further k-points of its own for the field's response): 17 s on 16 vCPUs (AMD EPYC).", "r²SCAN single point with Berry-phase polarisation, 9 runs (11 atoms, 150 k-points): 11 to 36 s each on 4 vCPUs, summing to 3.2 min.", "Together these used 17 vCPU-minutes."]}}